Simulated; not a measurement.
{"material": "amorphous SiO₂/largely crystalline HfO₂ with an oxide layer of 75% Na and 25% Mo", "family": "dipole layers between amorphous silica and largely crystalline hafnia", "design": {"dopant": "Na", "codopant": "Mo", "share": 25}, "added_cations_1e14_per_cm2": {"Mo": 1.81, "Na": 5.44}, "method": "Learned potentials made this structure. NEP89 quenched the two films, and PET-MAD relaxed them, and then, with every mass set to 25 u, melted the middle of the stack at 5000 K, held it at 3200 K for 4.5 ps, cooled it to 1400 K in 9 ps and then to 100 K, and relaxed it. r²SCAN at 500 eV (PAW, Γ point, dipole correction) then relaxed it for up to 12 steps, towards 0.12 eV/Å. Atoms tagged 0 stayed where the potentials put them, and those tagged 2 moved as one body. The undoped stacks' and crystalline oxides' values were calculated beforehand in the DFT code, with the same PAW files. A threshold shift is the vacuum step of a blank, which is the same stack with a layer of HfO₂, less this stack's.", "check_against_measurements": "This method missed its check: for six elements, differences between mean shifts were 0.32 V off, where 0.25 was allowed and predicting no change gives 0.44. That supports a large change's direction, and not its size. The other quantities are unchecked. No measured shift was compared for Mo. No measured shift was compared for Na.", "limits": "There is no silicon channel, gate metal or fixed charge, and the layer was put at the interface by hand. The potentials have no explicit long-range electrostatics. PET-MAD's energies favour large dipoles more than r²SCAN's do, so it probably exaggerates differences between layers. The slab's free faces can set its gap. The melt's height is fixed by an assumed volume for each oxide, which the added thickness mostly repeats.", "note": "This is one small glass. Its step scatters from glass to glass by 0.6 to 1.2 V, depending on the layer, so only the mean of many is a prediction. A state's shares are as the DFT code divides it among the atoms, and another division would give other shares.", "zero_of_the_shifts": "The blank only adds HfO₂ to HfO₂, which should shift nothing, yet its vacuum step lies 0.26 ± 0.05 V from that of the stack with no layer, for an unknown cause. So the zero of these shifts is unsure by about that much, and those from the blank were mostly more negative than the measured ones.", "threshold_shift_of_all_cells_V": {"mean": -1.388, "standard_error": 0.07, "cells": 127, "mean_from_the_stack_with_no_layer": -1.122}, "r2SCAN": {"vacuum_step_hafnia_less_silica_eV": 0.242, "slab_gap_eV": 1.489, "highest_filled_state_shares": {"O": 0.94, "Si": 0.0, "Hf": 0.05, "Na": 0.0, "Mo": 0.0}, "lowest_empty_state_shares": {"O": 0.37, "Si": 0.02, "Hf": 0.01, "Na": 0.01, "Mo": 0.59}, "threshold_shift_V": -1.21, "largest_force_left_eV_per_angstrom": 0.065, "dopants": {"Mo": {"effective_coordination_number": 4.22, "oxygen_bond_angstrom": 1.813, "share_of_its_oxygens_on_Si": 0.33, "share_of_its_oxygens_on_Hf": 0.44}, "Na": {"effective_coordination_number": 4.29, "oxygen_bond_angstrom": 2.357, "share_of_its_oxygens_on_Si": 0.72, "share_of_its_oxygens_on_Hf": 0.44}}, "Si_O_Si_bridges": 40, "oxygens_on_one_Si": 16, "O_O_bonds": 0}, "structure_from_the_learned_potentials": {"cell_angstrom": [10.5, 10.5, 29.0], "elements": "O O O Si O O Si O O Si Si Si O O Si Si O Si O Si O Si Si Si O O Si O Si O O O Si Si O O Si O O Si O O Si O O O O O O O O O O Si O Si Si O O Si O O O O O O O O Si O O O O Hf Hf O O O O O O O O Hf Hf O O Hf O O O Hf O O O O Hf Hf O O O O Hf O Hf O O O Hf O Hf Hf O O O O O Hf Hf Hf O O O Hf Hf O O Hf O Hf O O O Hf O Hf O O O O Hf O Hf O O Na Mo Na O O O Mo Na O Na O O O O Na Na", "tags": "01101111001111000100001000001101110101111011110100001100111001111000101021211221222121121211111111222211122221221211122112212211122222112112221111111111111111111", "positions_angstrom": [[9.99, 1.163, 5.515], [7.001, 0.684, 11.379], [2.426, 1.348, 17.647], [6.334, 0.602, 7.305], [10.367, 8.344, 9.494], [2.404, 2.725, 14.26], [6.357, 2.521, 14.437], [2.228, 9.627, 10.496], [8.33, 4.993, 8.008], [7.31, 4.896, 9.272], [0.604, 1.685, 9.325], [0.553, 7.66, 13.003], [4.381, 7.169, 10.9], [0.017, 2.744, 10.392], [10.016, 8.405, 7.896], [2.273, 7.023, 7.125], [2.165, 5.665, 6.227], [5.604, 7.568, 9.928], [5.89, 4.426, 8.591], [10.462, 2.546, 6.304], [2.137, 4.033, 8.297], [7.879, 7.685, 6.082], [3.354, 6.337, 11.838], [8.198, 4.75, 6.391], [9.816, 9.944, 7.395], [5.176, 10.099, 6.753], [4.969, 8.501, 6.975], [7.59, 0.715, 6.287], [4.828, 6.643, 14.426], [9.811, 4.137, 12.302], [8.616, 7.689, 7.52], [9.865, 6.602, 12.777], [9.922, 4.194, 10.675], [0.608, 9.427, 10.503], [2.608, 6.528, 8.65], [5.008, 2.017, 13.653], [9.007, 10.452, 6.07], [8.654, 9.37, 15.351], [2.798, 5.129, 10.842], [6.283, 10.441, 10.207], [3.106, 1.144, 12.071], [3.49, 7.952, 6.531], [1.757, 8.176, 18.985], [6.77, 6.382, 9.814], [10.461, 0.326, 9.977], [7.399, 3.487, 13.54], [8.546, 9.016, 5.318], [8.289, 4.26, 10.378], [6.987, 0.029, 8.67], [0.841, 7.789, 7.175], [8.214, 6.169, 5.548], [1.482, 3.083, 5.944], [2.018, 7.115, 12.415], [3.409, 1.607, 13.632], [6.249, 7.796, 6.237], [5.566, 3.624, 7.193], [1.989, 5.222, 9.437], [1.629, 8.471, 17.376], [2.226, 1.502, 9.525], [2.477, 4.132, 6.712], [10.492, 2.224, 7.887], [4.115, 5.744, 13.138], [4.638, 0.285, 10.064], [9.837, 1.678, 14.592], [3.118, 7.235, 18.917], [5.664, 2.043, 7.505], [4.088, 3.887, 6.564], [4.992, 8.235, 8.564], [3.11, 0.534, 10.556], [6.736, 4.058, 6.144], [0.382, 5.262, 9.905], [9.41, 3.754, 5.961], [3.638, 0.431, 21.668], [8.826, 0.388, 19.443], [2.225, 5.688, 22.153], [9.351, 6.867, 17.383], [4.766, 9.426, 19.359], [8.846, 2.189, 23.632], [8.848, 9.185, 23.634], [2.054, 9.421, 19.957], [1.11, 0.438, 21.867], [6.361, 3.94, 21.868], [0.788, 9.189, 23.68], [6.132, 5.007, 16.912], [10.142, 0.438, 23.26], [2.326, 4.52, 18.91], [0.673, 8.114, 14.55], [2.226, 9.188, 22.153], [4.791, 5.604, 20.238], [8.847, 5.69, 23.635], [10.444, 1.386, 19.372], [8.091, 3.992, 19.39], [8.055, 4.401, 17.329], [8.375, 1.072, 17.293], [7.845, 5.906, 19.992], [0.622, 3.093, 16.677], [2.899, 5.91, 17.36], [1.582, 1.488, 15.827], [8.889, 7.432, 21.675], [3.596, 9.186, 23.626], [8.89, 0.434, 21.677], [0.787, 2.189, 23.681], [10.336, 8.456, 16.463], [7.786, 9.094, 20.059], [9.971, 4.906, 16.903], [6.362, 0.44, 21.867], [3.636, 3.935, 21.67], [1.108, 3.938, 21.865], [4.889, 7.438, 23.254], [9.531, 9.264, 18.272], [7.478, 9.189, 22.16], [2.224, 2.189, 22.152], [10.083, 4.218, 18.83], [6.035, 2.188, 23.681], [6.192, 3.964, 18.788], [4.987, 8.144, 13.984], [7.743, 2.061, 19.969], [4.889, 0.437, 23.253], [10.142, 3.938, 23.259], [1.139, 2.807, 18.706], [2.451, 2.208, 20.125], [1.111, 7.437, 21.867], [6.363, 7.44, 21.869], [4.241, 3.844, 19.523], [4.889, 3.938, 23.254], [6.036, 5.688, 23.682], [5.776, 6.787, 17.909], [5.114, 7.428, 19.625], [4.219, 4.434, 17.368], [7.476, 2.189, 22.159], [3.594, 2.186, 23.623], [3.596, 5.689, 23.624], [0.789, 5.687, 23.679], [10.142, 7.437, 23.259], [0.205, 0.03, 16.187], [9.039, 7.549, 19.397], [3.638, 7.434, 21.668], [4.859, 1.885, 19.372], [0.503, 7.287, 19.479], [8.887, 3.936, 21.677], [7.477, 5.689, 22.161], [6.036, 9.19, 23.681], [3.551, 0.479, 19.478], [1.191, 5.776, 16.412], [6.069, 5.807, 15.05], [6.092, 9.895, 13.296], [8.845, 0.622, 15.616], [8.719, 1.747, 12.252], [9.086, 5.262, 14.991], [7.386, 6.136, 12.689], [3.642, 6.529, 15.588], [8.51, 5.052, 13.348], [8.439, 7.746, 11.272], [7.234, 1.104, 14.665], [2.201, 4.948, 14.389], [6.072, 3.132, 15.859], [0.149, 8.943, 11.986], [6.413, 8.812, 10.604], [3.024, 0.423, 14.7], [6.204, 1.823, 17.686], [3.027, 8.737, 15.122]]}, "structure_after_r2SCAN": {"cell_angstrom": [10.5, 10.5, 29.0], "elements": "O O O Si O O Si O O Si Si Si O O Si Si O Si O Si O Si Si Si O O Si O Si O O O Si Si O O Si O O Si O O Si O O O O O O O O O O Si O Si Si O O Si O O O O O O O O Si O O O O Hf Hf O O O O O O O O Hf Hf O O Hf O O O Hf O O O O Hf Hf O O O O Hf O Hf O O O Hf O Hf Hf O O O O O Hf Hf Hf O O O Hf Hf O O Hf O Hf O O O Hf O Hf O O O O Hf O Hf O O Na Mo Na O O O Mo Na O Na O O O O Na Na", "tags": "01101111001111000100001000001101110101111011110100001100111001111000101021211221222121121211111111222211122221221211122112212211122222112112221111111111111111111", "positions_angstrom": [[9.99, 1.163, 5.515], [7.033, 0.7, 11.331], [2.492, 1.404, 17.342], [6.334, 0.602, 7.305], [10.359, 8.369, 9.483], [2.442, 2.767, 13.997], [6.387, 2.568, 14.182], [2.272, 9.614, 10.31], [8.33, 4.993, 8.008], [7.31, 4.896, 9.272], [0.647, 1.714, 9.297], [0.593, 7.667, 12.839], [4.4, 7.122, 10.809], [0.1, 2.789, 10.364], [10.016, 8.405, 7.896], [2.273, 7.023, 7.125], [2.165, 5.665, 6.227], [5.637, 7.568, 9.908], [5.89, 4.426, 8.591], [10.462, 2.546, 6.304], [2.137, 4.033, 8.297], [7.879, 7.685, 6.082], [3.378, 6.302, 11.743], [8.198, 4.75, 6.391], [9.816, 9.944, 7.395], [5.176, 10.099, 6.753], [4.969, 8.501, 6.975], [7.59, 0.715, 6.287], [4.899, 6.676, 14.213], [9.863, 4.195, 12.261], [8.616, 7.689, 7.52], [9.879, 6.672, 12.543], [9.955, 4.222, 10.646], [0.657, 9.462, 10.433], [2.608, 6.528, 8.65], [5.047, 2.069, 13.381], [9.007, 10.452, 6.07], [8.713, 9.411, 15.052], [2.817, 5.067, 10.789], [6.293, 10.44, 10.188], [3.09, 1.157, 11.885], [3.49, 7.952, 6.531], [1.86, 8.263, 18.667], [6.805, 6.404, 9.75], [10.499, 0.366, 9.95], [7.39, 3.561, 13.278], [8.546, 9.016, 5.318], [8.309, 4.238, 10.352], [6.987, 0.029, 8.67], [0.841, 7.789, 7.175], [8.214, 6.169, 5.548], [1.482, 3.083, 5.944], [2.043, 7.104, 12.246], [3.458, 1.647, 13.416], [6.249, 7.796, 6.237], [5.566, 3.624, 7.193], [1.984, 5.221, 9.418], [1.711, 8.551, 17.062], [2.265, 1.497, 9.374], [2.477, 4.132, 6.712], [10.492, 2.224, 7.887], [4.15, 5.697, 13.015], [4.673, 0.282, 9.96], [9.891, 1.728, 14.292], [3.219, 7.327, 18.611], [5.664, 2.043, 7.505], [4.088, 3.887, 6.564], [4.992, 8.235, 8.564], [3.139, 0.526, 10.404], [6.736, 4.058, 6.144], [0.379, 5.298, 9.841], [9.41, 3.754, 5.961], [3.763, 0.505, 21.33], [8.918, 0.457, 19.132], [2.35, 5.762, 21.815], [9.404, 6.911, 17.118], [4.836, 9.478, 18.986], [8.971, 2.263, 23.294], [8.973, 9.259, 23.296], [2.145, 9.51, 19.631], [1.235, 0.512, 21.53], [6.486, 4.013, 21.53], [0.913, 9.263, 23.342], [6.214, 5.081, 16.654], [10.267, 0.511, 22.922], [2.399, 4.59, 18.622], [0.752, 8.102, 14.369], [2.351, 9.262, 21.815], [4.842, 5.683, 19.876], [8.972, 5.763, 23.297], [10.536, 1.453, 19.058], [8.183, 4.057, 19.089], [8.135, 4.404, 17.022], [8.471, 1.131, 17.009], [7.927, 5.975, 19.674], [0.69, 3.158, 16.379], [2.939, 5.966, 17.121], [1.624, 1.533, 15.559], [9.014, 7.506, 21.337], [3.721, 9.26, 23.288], [9.015, 0.507, 21.339], [0.913, 2.263, 23.343], [10.382, 8.5, 16.218], [7.855, 9.15, 19.725], [10.04, 4.956, 16.629], [6.487, 0.514, 21.529], [3.762, 4.009, 21.332], [1.234, 4.012, 21.527], [5.015, 7.512, 22.916], [9.626, 9.329, 17.988], [7.603, 9.263, 21.822], [2.349, 2.263, 21.814], [10.176, 4.293, 18.54], [6.161, 2.262, 23.343], [6.283, 4.035, 18.498], [5.005, 8.155, 13.685], [7.844, 2.126, 19.638], [5.014, 0.511, 22.915], [10.267, 4.011, 22.921], [1.223, 2.874, 18.41], [2.575, 2.292, 19.786], [1.236, 7.511, 21.529], [6.488, 7.513, 21.531], [4.33, 3.898, 19.207], [5.015, 4.012, 22.916], [6.161, 5.761, 23.344], [5.95, 6.866, 17.627], [5.24, 7.509, 19.326], [4.3, 4.516, 17.091], [7.601, 2.263, 21.821], [3.72, 2.26, 23.285], [3.722, 5.763, 23.286], [0.914, 5.761, 23.341], [10.267, 7.511, 22.921], [0.26, 0.073, 15.893], [9.125, 7.612, 19.109], [3.764, 7.508, 21.33], [4.967, 1.938, 19.018], [0.603, 7.368, 19.14], [9.012, 4.01, 21.339], [7.602, 5.763, 21.823], [6.161, 9.264, 23.343], [3.666, 0.545, 19.138], [1.251, 5.833, 16.132], [6.195, 5.883, 14.773], [6.213, 9.896, 13.246], [8.917, 0.663, 15.332], [8.79, 1.78, 12.144], [9.059, 5.417, 14.773], [7.41, 6.25, 12.432], [3.756, 6.603, 15.398], [8.462, 5.139, 13.162], [8.484, 7.883, 11.194], [7.28, 1.177, 14.418], [2.226, 4.952, 14.203], [6.086, 3.204, 15.585], [0.243, 9.031, 11.925], [6.426, 8.818, 10.586], [3.101, 0.468, 14.484], [6.358, 1.916, 17.391], [3.084, 8.779, 14.902]]}, "run_times": ["melt and quench of 2 cells with the learned potential PET-MAD, 64 runs (161 atoms): 1,928 to 7,036 s each on 4 vCPUs (AMD EPYC, Intel Xeon).", "r²SCAN relaxation, 127 runs (161 atoms): 103 to 718 s each on 16 vCPUs (AMD EPYC, Intel Xeon).", "HSE06 single point, 4 runs (161 atoms): 745 to 790 s each on 16 vCPUs (AMD EPYC, Intel Xeon)."]}